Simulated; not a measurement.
{"series": "A surface atom takes its neighbour's end group and leaves with two (the surface: Si(100)-(2×1), with one X on each dimer atom; the site: 1; the atom's end groups: X; the atom's bonds to the solid: 3; the strain, in %: 2; the group that moves: X)", "what_changes": "the halogen X", "about": "These values are gathered from the members' own records, and the series may have further members that aren't given here. A pair of members is compared in the methods that have both. The methods disagree on it if two put it in opposite orders, each by more than any stated margin, and it's otherwise too close to tell if one is within that margin. Signs are counted likewise. A percentage is null where the mean size is within the margin. Agreement between methods doesn't show that they're right.", "quantities": [{"quantity": "the barrier from the lowest earlier minimum on the surface to the saddle, in eV", "methods_and_checks": ["Plane-wave PAW DFT on slabs in VASP 6.6.1, with no zero-point terms. A learned potential proposed the structures, r²SCAN+rVV10 converged them, and any other method is a single point on those. Against seven measured activation energies of eliminations from silanes, halodisilanes and germanes in the gas, r²SCAN+rVV10 with zero-point terms was off by 0.18 eV on average (8%), and missed our mark on the changes between like reactions (0.28 eV off, or about 100% of their mean size). On those molecules ωB97M-V (7%) and CCSD(T) (5%) met our marks. Taking SiF₂, SiCl₂, GeCl₂ or GeBr₂ out of a whole dimer on a perfect (100) terrace needed about twice the energy that their measured desorption temperatures imply (2.1 eV or 93% more, for an assumed prefactor of 10¹⁴ per second), which missed our mark, so a real face probably loses them by another route. These checks, and any counts of repeated searches, are from calculations in our DFT code, another code. The quickest 26 of 28 steps that were searched afresh in both codes had the same sort of outcome, though in one a search found only a part of the path. Their r²SCAN+rVV10 barriers and other energies differed by a mean 0.018 eV (under 2%), and by at most 0.05 eV but for two reaction energies (0.13 and 0.28 eV), whose searches probably found different products. The other 2 weren't compared. RPBE has no dispersion term, so can put a state that dispersion binds, as it does a large adsorbed molecule, far too high. The methods' agreement is therefore also counted without it."], "members": [{"member": "F", "note": "Its own record lists a doubt.", "r²SCAN+rVV10": 4.78, "HSE06-D3(BJ)": 4.78, "rev-vdW-DF2": 4.27, "RPBE": 4.38}, {"member": "Cl", "note": "Its own record lists a doubt. Its saddle is very loose, or another motion's.", "r²SCAN+rVV10": 5.71, "HSE06-D3(BJ)": 5.81, "rev-vdW-DF2": 4.98, "RPBE": 4.79}], "agreement": {"margin": 0.03, "all methods but RPBE": {"on_each_member's_sign": {"agree": 2, "disagree": 0}, "on_each_pair's_order": {"agree": 1, "disagree": 0}}, "all methods": {"on_each_member's_sign": {"agree": 2, "disagree": 0}, "on_each_pair's_order": {"agree": 1, "disagree": 0}}, "HSE06-D3(BJ) against r²SCAN+rVV10": {"on_each_member's_sign": {"agree": 2, "disagree": 0}, "on_each_pair's_order": {"agree": 1, "disagree": 0}, "mean_difference": 0.05, "mean_absolute_difference_as_percent_of_the_mean_size": 1.0, "mean_absolute_difference_in_changes_between_members_as_percent_of_their_mean_size": 10.8}, "rev-vdW-DF2 against r²SCAN+rVV10": {"on_each_member's_sign": {"agree": 2, "disagree": 0}, "on_each_pair's_order": {"agree": 1, "disagree": 0}, "mean_difference": -0.62, "mean_absolute_difference_as_percent_of_the_mean_size": 11.8, "mean_absolute_difference_in_changes_between_members_as_percent_of_their_mean_size": 23.7}, "RPBE against r²SCAN+rVV10": {"on_each_member's_sign": {"agree": 2, "disagree": 0}, "on_each_pair's_order": {"agree": 1, "disagree": 0}, "mean_difference": -0.66, "mean_absolute_difference_as_percent_of_the_mean_size": 12.6, "mean_absolute_difference_in_changes_between_members_as_percent_of_their_mean_size": 55.9}}}, {"quantity": "the largest rise on the whole way from the reactants to the products, any desorption included, in eV", "methods_and_checks": ["Plane-wave PAW DFT on slabs in VASP 6.6.1, with no zero-point terms. A learned potential proposed the structures, r²SCAN+rVV10 converged them, and any other method is a single point on those. Against seven measured activation energies of eliminations from silanes, halodisilanes and germanes in the gas, r²SCAN+rVV10 with zero-point terms was off by 0.18 eV on average (8%), and missed our mark on the changes between like reactions (0.28 eV off, or about 100% of their mean size). On those molecules ωB97M-V (7%) and CCSD(T) (5%) met our marks. Taking SiF₂, SiCl₂, GeCl₂ or GeBr₂ out of a whole dimer on a perfect (100) terrace needed about twice the energy that their measured desorption temperatures imply (2.1 eV or 93% more, for an assumed prefactor of 10¹⁴ per second), which missed our mark, so a real face probably loses them by another route. These checks, and any counts of repeated searches, are from calculations in our DFT code, another code. The quickest 26 of 28 steps that were searched afresh in both codes had the same sort of outcome, though in one a search found only a part of the path. Their r²SCAN+rVV10 barriers and other energies differed by a mean 0.018 eV (under 2%), and by at most 0.05 eV but for two reaction energies (0.13 and 0.28 eV), whose searches probably found different products. The other 2 weren't compared. RPBE has no dispersion term, so can put a state that dispersion binds, as it does a large adsorbed molecule, far too high. The methods' agreement is therefore also counted without it."], "members": [{"member": "F", "note": "Its own record lists a doubt.", "r²SCAN+rVV10": 5.2, "HSE06-D3(BJ)": 5.23, "rev-vdW-DF2": 4.62, "RPBE": 4.38}, {"member": "Cl", "note": "Its own record lists a doubt.", "r²SCAN+rVV10": 5.9, "HSE06-D3(BJ)": 6.09, "rev-vdW-DF2": 5.36, "RPBE": 4.93}], "agreement": {"margin": 0.03, "all methods but RPBE": {"on_each_member's_sign": {"agree": 2, "disagree": 0}, "on_each_pair's_order": {"agree": 1, "disagree": 0}}, "all methods": {"on_each_member's_sign": {"agree": 2, "disagree": 0}, "on_each_pair's_order": {"agree": 1, "disagree": 0}}, "HSE06-D3(BJ) against r²SCAN+rVV10": {"on_each_member's_sign": {"agree": 2, "disagree": 0}, "on_each_pair's_order": {"agree": 1, "disagree": 0}, "mean_difference": 0.11, "mean_absolute_difference_as_percent_of_the_mean_size": 2.0, "mean_absolute_difference_in_changes_between_members_as_percent_of_their_mean_size": 22.9}, "rev-vdW-DF2 against r²SCAN+rVV10": {"on_each_member's_sign": {"agree": 2, "disagree": 0}, "on_each_pair's_order": {"agree": 1, "disagree": 0}, "mean_difference": -0.56, "mean_absolute_difference_as_percent_of_the_mean_size": 10.1, "mean_absolute_difference_in_changes_between_members_as_percent_of_their_mean_size": 5.7}, "RPBE against r²SCAN+rVV10": {"on_each_member's_sign": {"agree": 2, "disagree": 0}, "on_each_pair's_order": {"agree": 1, "disagree": 0}, "mean_difference": -0.895, "mean_absolute_difference_as_percent_of_the_mean_size": 16.1, "mean_absolute_difference_in_changes_between_members_as_percent_of_their_mean_size": 21.4}}}, {"quantity": "the reaction energy, in eV", "methods_and_checks": ["Plane-wave PAW DFT on slabs in VASP 6.6.1, with no zero-point terms. A learned potential proposed the structures, r²SCAN+rVV10 converged them, and any other method is a single point on those. Against seven measured activation energies of eliminations from silanes, halodisilanes and germanes in the gas, r²SCAN+rVV10 with zero-point terms was off by 0.18 eV on average (8%), and missed our mark on the changes between like reactions (0.28 eV off, or about 100% of their mean size). On those molecules ωB97M-V (7%) and CCSD(T) (5%) met our marks. Taking SiF₂, SiCl₂, GeCl₂ or GeBr₂ out of a whole dimer on a perfect (100) terrace needed about twice the energy that their measured desorption temperatures imply (2.1 eV or 93% more, for an assumed prefactor of 10¹⁴ per second), which missed our mark, so a real face probably loses them by another route. These checks, and any counts of repeated searches, are from calculations in our DFT code, another code. The quickest 26 of 28 steps that were searched afresh in both codes had the same sort of outcome, though in one a search found only a part of the path. Their r²SCAN+rVV10 barriers and other energies differed by a mean 0.018 eV (under 2%), and by at most 0.05 eV but for two reaction energies (0.13 and 0.28 eV), whose searches probably found different products. The other 2 weren't compared. RPBE has no dispersion term, so can put a state that dispersion binds, as it does a large adsorbed molecule, far too high. The methods' agreement is therefore also counted without it."], "members": [{"member": "F", "note": "Its own record lists a doubt.", "r²SCAN+rVV10": 5.2, "HSE06-D3(BJ)": 5.23, "rev-vdW-DF2": 4.62, "RPBE": 4.2}, {"member": "Cl", "note": "Its own record lists a doubt.", "r²SCAN+rVV10": 5.9, "HSE06-D3(BJ)": 6.09, "rev-vdW-DF2": 5.36, "RPBE": 4.55}], "agreement": {"margin": 0.03, "all methods but RPBE": {"on_each_member's_sign": {"agree": 2, "disagree": 0}, "on_each_pair's_order": {"agree": 1, "disagree": 0}}, "all methods": {"on_each_member's_sign": {"agree": 2, "disagree": 0}, "on_each_pair's_order": {"agree": 1, "disagree": 0}}, "HSE06-D3(BJ) against r²SCAN+rVV10": {"on_each_member's_sign": {"agree": 2, "disagree": 0}, "on_each_pair's_order": {"agree": 1, "disagree": 0}, "mean_difference": 0.11, "mean_absolute_difference_as_percent_of_the_mean_size": 2.0, "mean_absolute_difference_in_changes_between_members_as_percent_of_their_mean_size": 22.9}, "rev-vdW-DF2 against r²SCAN+rVV10": {"on_each_member's_sign": {"agree": 2, "disagree": 0}, "on_each_pair's_order": {"agree": 1, "disagree": 0}, "mean_difference": -0.56, "mean_absolute_difference_as_percent_of_the_mean_size": 10.1, "mean_absolute_difference_in_changes_between_members_as_percent_of_their_mean_size": 5.7}, "RPBE against r²SCAN+rVV10": {"on_each_member's_sign": {"agree": 2, "disagree": 0}, "on_each_pair's_order": {"agree": 1, "disagree": 0}, "mean_difference": -1.18, "mean_absolute_difference_as_percent_of_the_mean_size": 21.2, "mean_absolute_difference_in_changes_between_members_as_percent_of_their_mean_size": 50.0}}}]}